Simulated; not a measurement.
{"property": "migration barrier of a dopant or an impurity", "host": "SiC", "host_structure": "4H", "guest": "O", "defect": "interstitial O", "charge": -2, "unpaired_electrons": 0, "choice_of_charge": "A rough first look in r²SCAN tried the charges +2, 0 and −2. This one was taken as the lowest of those over part of the gap. It needn't be the stable one at a given Fermi level.", "definition": "The highest point of the lowest path that was found on which the guest can travel without end in at least one direction, counted from the defect's lowest form (a form is a relaxed local minimum), at a fixed charge and spin. As for diffusion in equilibrium, the path needn't pass through that form, though a guest that starts there has to get out of it first. The guest may take a host atom's site while that atom stays beside it (within 3.3 Å for the lowest form, unless the path has a lower one, and about 4.7 Å on the way, or 0.3 Å more in the larger cell). It leaves out the energy to form the defect, and any trapping at others.", "method": "Plane-wave PAW DFT in our DFT code, on the host's r²SCAN lattice, with the supercell fixed and all atoms free. Forms were relaxed from many starts and joined by climbing-image elastic bands, in r²SCAN at 420 eV, in 96 sites with one mean-value k-point. The search then went on from its low forms and hops in 400 sites with one mean-value k-point. In all it took 119 relaxations and 122 bands in r²SCAN. r²SCAN's barrier is from single points on the deciding structures, at 520 eV with 2×2×2 k-points. HSE06's adds to each of those the change from r²SCAN to HSE06 in the 96-site cell, where both relaxed the forms and the bands. HSE06 had no search of its own. The barrier has no spin polarisation. Single points at 420 eV, with the searches' k-points, then tested the lowest form and the highest saddle against r²SCAN's triplet and, if that lay under 2.5 eV above, against a start with opposite spins. Warnings about magnetism can come from those. A charged cell has a uniform background, and no correction, which would nearly cancel in a barrier. There is no zero-point, thermal, spin–orbit or added dispersion term.", "known_errors": "Against measured barriers of interstitials, r²SCAN missed 13 in covalent semiconductors, mostly silicon, by 0.11 eV on average (at worst 0.75 too low); 5 of H, Li and He in TiO₂, SnO₂ and In₂O₃ by 0.42 eV on average (at worst 1.15 too low); and 10 loosely measured ones, most in nitrides, by 0.43 eV on average (at worst 1.15 too low). HSE06 did about as well. None was of a halogen or in HfO₂, ZrO₂ or Al₂O₃, and a measured barrier can include trapping or be along a harder direction. The search can miss a lower form or path. A second one, with other random starts and twice the effort, moved 3 of 97 barriers by over 0.1 eV. VASP, on the same structures, came within 0.02 eV of 18 r²SCAN barriers of closed-shell defects in hosts with a gap, on average, and 0.11 at worst.", "migration_barrier_eV": {"r2SCAN": 2.98, "HSE06": 3.1}, "r2SCAN_barrier_is_for_travel": "within the (0 0 1) plane", "directions": {"about": "These are r²SCAN's as relaxed, and those by extent count from form A. Directions and planes are in the conventional cell, and stand for their equivalents, which together may span more dimensions than one path does. All but the lowest had a lighter search, and so are upper bounds.", "r2SCAN_barriers_by_extent_of_travel_eV": {"within the (0 0 1) plane": 3.04, "in all three dimensions": 3.2}}, "path": {"about": "Structures and energies here are r²SCAN's as relaxed, before the final single points, and energies count from form A. A letter stands for all of a form's copies by symmetry, and a hop may be taken either way. Up to five of the lowest forms are listed, with those on the path. Other atoms than those named may lie well off their sites.", "forms": {"A": {"r2SCAN_energy_eV": 0.0, "is": "O between the sites. Nearest to the guest are 4 Si at 1.77 to 1.79 Å."}, "B": {"r2SCAN_energy_eV": 0.2, "is": "O between the sites. Nearest to the guest are 3 Si at 1.72 Å."}, "C": {"r2SCAN_energy_eV": 2.08, "is": "O between the sites. Nearest to the guest are 1 C at 1.41 Å, 1 Si at 1.62 Å and 1 Si at 1.99 Å."}, "D": {"r2SCAN_energy_eV": 2.25, "is": "O between the sites. Nearest to the guest are 1 C at 1.41 Å and 1 Si at 1.59 Å."}, "E": {"r2SCAN_energy_eV": 2.28, "is": "O 1.0 Å from a site of C. Nearest to the guest are 1 C at 1.40 Å and 1 Si at 1.58 Å."}, "F": {"r2SCAN_energy_eV": 2.36, "is": "O between the sites. Nearest to the guest are 1 C at 1.42 Å, 1 Si at 1.65 Å and 1 Si at 2.09 Å."}}, "hops": [{"hop": 1, "between": ["A", "F"], "largest_moves": "O by 1.4 Å", "r2SCAN_energies_along_it_eV": [0.0, 0.96, 2.09, 3.04, 2.35, 2.34], "is_the_highest": true}, {"hop": 2, "between": ["F", "F"], "largest_moves": "O by 1.1 Å", "r2SCAN_energies_along_it_eV": [2.36, 2.38, 2.43, 2.38, 2.34]}], "a_sequence_of_hops_that_repeats": [1, 2, 1], "at_the_highest_saddle": "Nearest to the guest are 2 Si at 1.59 to 1.78 Å and 1 C at 1.78 Å."}, "r2SCAN_as_relaxed_by_sites_in_the_supercell_eV": {"96": 3.12, "400": 3.04, "96, for the larger cell's form and saddle": 3.11}, "structures": {"about": "The cells are the host's r²SCAN ones. The atoms are those within 4.5 Å of the guest, in Å from it, as r²SCAN relaxed them. The saddle needn't lie beside the lowest form.", "space_group": "P6_3mc (186)", "conventional_cell_ang": [[3.078, 0.0, 0.0], [-1.539, 2.665, 0.0], [0.0, 0.0, 10.077]], "supercell_ang": [[15.388, 0.0, 0.0], [-7.694, 13.326, 0.0], [0.0, 0.0, 20.153]], "lowest_form": ["O 0.00 0.00 0.00", "Si 0.00 0.00 1.77", "Si 1.45 -0.84 -0.62", "Si 0.00 1.68 -0.62", "Si -1.45 -0.84 -0.62", "C -1.64 -0.95 1.32", "C 1.64 -0.95 1.32", "C 0.00 1.90 1.32", "C 0.00 -1.88 -1.37", "C -1.63 0.94 -1.37", "C 1.63 0.94 -1.37", "Si -1.54 2.69 1.88", "Si 1.54 2.69 1.88", "Si 1.56 -2.68 1.88", "Si 3.10 -0.01 1.88", "Si -1.56 -2.68 1.88", "Si -3.10 -0.01 1.88", "Si 0.00 -3.57 -0.68", "Si -3.09 1.78 -0.68", "Si 3.09 1.79 -0.68", "Si 1.56 0.90 -3.20", "Si -1.56 0.90 -3.20", "Si 0.00 -1.80 -3.20", "C 0.00 0.00 3.75", "C 0.00 -3.55 1.23", "C -3.08 1.78 1.23", "C 3.08 1.78 1.23", "C -3.07 -1.77 -1.28", "C 3.07 -1.77 -1.28", "C 0.00 3.54 -1.28", "C 0.00 1.78 -3.83", "C 1.54 -0.89 -3.83", "C -1.54 -0.89 -3.83"], "highest_saddle": ["O 0.00 0.00 0.00", "Si -0.54 -1.50 0.06", "Si 0.89 1.53 -0.14", "C -0.71 1.25 -1.06", "C -0.64 -1.30 1.92", "C 0.98 -2.20 -0.75", "C 0.93 1.53 1.78", "Si 0.90 -0.28 2.39", "C 2.45 0.63 -0.77", "Si 2.44 -1.16 -0.13", "Si -2.22 1.62 -0.15", "Si -0.63 0.72 -2.75", "C -2.13 -2.05 -0.73", "C -2.15 1.49 1.75", "C 2.44 -1.17 1.76", "Si -2.15 -0.30 2.40", "Si -0.61 2.39 2.39", "Si 0.92 -2.06 -2.63", "C -0.61 -1.13 -3.26", "C 0.97 3.36 -0.74", "Si 2.45 0.63 -2.66", "C 0.95 1.53 -3.34", "C -3.71 0.63 -0.76", "Si -3.67 -1.14 -0.12", "Si -2.14 -2.03 -2.63", "Si -0.62 -3.02 2.48", "Si 0.95 -3.91 -0.11", "C -2.21 3.38 -0.74", "Si 2.45 2.40 2.40", "Si -0.61 4.18 -0.14", "C 2.45 -1.16 -3.27", "Si 3.98 1.50 -0.13", "C -3.70 -1.17 1.77", "C -2.21 1.53 -3.35", "Si 0.91 3.29 -2.63", "C 0.93 -3.87 1.79", "Si -2.15 -3.84 -0.11", "C 0.92 -0.28 4.30"]}, "warnings_in_any_run_including_those_set_aside": {"cutoff_below_recommended": "The cutoff of 420 eV is below the recommended 500 eV.", "lost_moment": "An atom or the cell lost its initial magnetic moment.", "neb_end_point": "The last end point is roughly 0.002 eV above its minimum, with a residual force of 0.04 eV/Å, so the barrier from this end point is underestimated.", "gap_may_close": "The band gap may be spurious or overestimated because this calculation uses exact exchange with too few k-points.", "changed_order": "The magnetic order differs from the initial order or from that of an earlier SCF run."}, "run_times": ["a first look at one charge, with several r²SCAN relaxations side by side, in our DFT code (97 atoms): 149 s on 16 vCPUs (AMD EPYC).", "a stretch of the search, which is many r²SCAN relaxations and elastic bands, in our DFT code, 5 runs (97 to 401 atoms): 1,630 to 7,938 s each on 16 vCPUs (AMD EPYC).", "r²SCAN single point, in our DFT code, 2 runs (97 atoms): 14 to 17 s each on 16 vCPUs (AMD EPYC).", "r²SCAN single point, at the higher cutoff and on the finer mesh, in our DFT code, 4 runs (401 atoms): 289 to 344 s each on 16 vCPUs (AMD EPYC).", "relaxations in r²SCAN and then in HSE06, in our DFT code (97 atoms): 45 s on 16 vCPUs (AMD EPYC).", "elastic bands in r²SCAN and then in HSE06, with their ends' relaxations, in our DFT code, 3 runs (97 atoms): 325 to 338 s each on 16 vCPUs (AMD EPYC).", "HSE06 single point, in our DFT code (97 atoms): 38 s on 16 vCPUs (AMD EPYC).", "r²SCAN single points that test a closed shell against spin-polarised states, in our DFT code (401 atoms): 553 s on 16 vCPUs (AMD EPYC).", "r²SCAN and HSE06 single points that test a closed shell against spin-polarised states, in our DFT code, 2 runs (97 atoms): 139 to 147 s each on 16 vCPUs (AMD EPYC)."]}